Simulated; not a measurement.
{"formula": "BeAlF5", "space_group": "C2/c", "property": "Bader charges", "method": {"name": "r²SCAN, with Bader's analysis of the density", "program": "our DFT code", "known_error": "In our tests on over 100 crystals, our DFT code's and VASP's mean charges of an element differed by 0.01 e in the median, and by about 0.3 e at most, in perchlorates, where our DFT code's match a calculation with all the electrons."}, "notes": ["A Bader charge is not an oxidation state: in a salt it's usually smaller, and in an alloy it also counts how the atoms share the space.", "Our own script averages the atoms' charges, and gives any maximum of the density on a bond between two like atoms of a non-metal or metalloid to those atoms.", "The remaining notes are on the crystal's structure and ground state.", "The gap of a halide in r²SCAN is typically 25 to 35% too narrow, by our tests."], "values": {"mean_charges_e": {"Be": 1.79, "Al": 2.65, "F": -0.89}, "mean_basin_volumes_Å3": {"Be": 1.3, "Al": 3.0, "F": 14.1}}, "structure": {"cell": {"a": 7.047, "b": 7.027, "c": 6.957, "beta": 119.69}, "sites": [["Be", "4e", 0, 0.3775, 0.25], ["Al", "4a", 0, 0, 0], ["F", "4e", 0, 0.931, 0.25], ["F", "8f", -0.0044, 0.2474, 0.0669], ["F", "8f", 0.2058, 0.5038, 0.3508]], "relaxed_in": "r²SCAN", "starting_structure": "a calculated one from the Alexandria database"}, "ground_state": {"method": "r²SCAN", "program": "our DFT code", "energy_above_hull_meV_per_atom": 5, "magnetic_order": "none"}, "run_times": {"this_property": ["Our DFT code, r²SCAN single point with Bader charges (14 atoms, 243 k-points): 23 s on 4 vCPUs (Intel Xeon)."]}}